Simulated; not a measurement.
{"formula": "PbSnTe2", "space_group": "R3m", "property": "surface energy and band edges", "of": {"face": "(0 1 -1 8)", "terminations": ["Te, with Sn at 0.49 Å beneath it as cut", "Pb, with Te at 0.59 Å beneath it as cut"]}, "method": {"name": "r²SCAN+rVV10 on a slab, with HSE06 for the band edges that are marked so", "program": "dft", "known_error": "In our tests on ten faces, ionisation energies were on average 0.4 eV off in HSE06 and 0.8 in r²SCAN, and up to 1.1 and 1.7 too low (MgO), and seven faces' affinities 0.3 and 0.4 eV off on average, and up to 0.9 and 1.2; the surface energy is untested."}, "notes": ["Layers, chains or molecules can stay where the learned potential left them, with forces under the limit, so the outer atoms' moves are unsure.", "The cut breaks 3.5 Sn–Te (3.03 to 3.33 Å) and 1.7 Pb–Te (3.10 Å) bonds per nm², besides 8.7 Pb–Te (3.60 Å) contacts, for the two new faces together.", "The slab's two sides differ, so its energy and stress are their means, and any pair of numbers is in the order of the terminations.", "The slab is bare and stoichiometric. A learned potential (PET-OMat) chose its cut and starting positions, from which r²SCAN+rVV10 relaxed it, with its middle held. A reconstruction may have been missed.", "The remaining notes are on the crystal's structure and ground state.", "Without spin–orbit coupling, the gap in r²SCAN+rVV10 of a compound of Pb, Bi or Po can be far wider than the real one, as it is in PbTe and Bi₂Te₃.", "With spin–orbit coupling a gap in r²SCAN+rVV10 is usually too narrow, so it needn't be nearer the real one than the gap without."], "caution": "Some of these results are doubtful; see the notes after them.", "structure": {"cell": {"a": 4.42, "c": 24.235}, "sites": [["Pb", "3a", 0, 0, 0], ["Sn", "3a", 0, 0, 0.172], ["Te", "3a", 0, 0, 0.5937], ["Te", "3a", 0, 0, 0.7713]], "relaxed_in": "r²SCAN+rVV10", "starting_structure": "a calculated one from the Alexandria database", "slab": {"atoms": 40, "thickness_A": 23.8, "surface_cell": {"a": 4.42, "b": 13.02, "gamma": 90.0}}}, "values": {"mean_surface_energy_J_per_m2": 0.36, "ionisation_energy_eV": [4.55, 4.04], "electron_affinity_eV": [4.22, 3.71], "ionisation_energy_hse06_eV": [4.62, 4.05], "electron_affinity_hse06_eV": [4.1, 3.53], "mean_tensile_surface_stress_averaged_over_directions_N_per_m": 0.2, "outer_atoms_move_out_from_slab_middle_A": [{"Te": -0.07}, {"Pb": -0.14}]}, "ground_state": {"method": "r²SCAN+rVV10", "program": "dft", "energy_above_hull_meV_per_atom": 58, "magnetic_order": "none"}, "notes_on_the_results": {"notes": ["The values leave out spin–orbit coupling, which takes the crystal's gap from 0.33 to 0.00 eV, and can move both band edges. If it inverts the bands, the real face may have states that cross the gap.", "Another cut of this face gives 0.36 J/m², as the mean of its two sides.", "The remaining notes are on the crystal's structure and ground state.", "Another structure of this formula, one from the Materials Project in space group R-3m, lies 53 meV per atom below the crystal."]}, "run_times": {"this_property": ["The learned potential PET-OMat, first guess at the structure, which DFT may not use (4 atoms): 7 s on 4 vCPUs (Intel Xeon).", "The learned potential PET-OMat, screening and relaxations of candidate slabs, 6 runs (at most 128 atoms): from 18 s (1 face) to 3.3 min (12 faces) on 16 vCPUs, summing to 5.7 min.", "r²SCAN+rVV10 single point, 33 runs: from 15 s (12 atoms, 169 k-points, cell with vacuum) to 3.7 min (24 atoms, 91 k-points, cell with vacuum) on 16 vCPUs, summing to 31 min.", "r²SCAN+rVV10 single point, 18 runs: from 10 s (4 atoms, 245 k-points) to 1.7 min (4 atoms, 1,716 k-points) on 4 vCPUs (AMD EPYC), summing to 11 min.", "r²SCAN+rVV10 relaxation in a fixed cell, 9 runs (cell with vacuum): from 34 s (20 atoms, 15 k-points, 7 steps) to 78 s (40 atoms, 10 k-points, 8 steps) on 16 vCPUs (AMD EPYC), summing to 7.2 min.", "r²SCAN+rVV10 single point with band energies, 4 runs (21 k-points, bands at 21 k-points, cell with vacuum): from 43 s (28 atoms) to 1.7 min (40 atoms) on 16 vCPUs, summing to 4.9 min.", "r²SCAN+rVV10 single point with band energies, 2 runs (4 atoms, bands at 1 k-point): 6 s (108 k-points) and 8 s (196 k-points) on 4 vCPUs (AMD EPYC).", "HSE06 single point with band energies (4 atoms, 108 k-points, bands at 9 k-points): 20 s on 16 vCPUs (AMD EPYC).", "HSE06 single point, 4 runs (8 k-points, cell with vacuum): from 7.0 min (20 atoms) to 23 min (28 atoms) on 16 vCPUs (AMD EPYC), summing to 60 min.", "Together these used 30 vCPU-hours.", "These runs were for 13 cuts of its faces together."]}}